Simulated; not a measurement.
{"title": "First ligand exchange, on Ge(100)-(2×1), with one OH and one H on each dimer, and every OH on the same side of the row: GaMe₃ binds at O–H and loses Me as CH₄", "sort": "first ligand exchange", "process": "Steps of this sort occur in a precursor's half-cycle of atomic layer deposition. These molecules and this surface are one of many combinations that were calculated for comparison, and need not be a working process.", "equation": "O–H* + GaMe₃ → O–GaMe₂* + CH₄", "notation": "A star marks what is bound to the surface. Me is methyl.", "surface": "Ge(100)-(2×1), with one OH and one H on each dimer, and every OH on the same side of the row", "molecules": ["GaMe₃, trimethylgallium (TMGa)", "CH₄, methane"], "series": [{"series": "on several surfaces: GaMe₃ binds at X–H and loses Me as CH₄", "what_changes": "the surface", "here": "Ge(100)-(2×1), with one OH and one H on each dimer, and every OH on the same side of the row"}, {"series": "on Ge(100)-(2×1), with one OH and one H on each dimer, and every OH on the same side of the row: MMe₃ binds at O–H and loses Me as CH₄", "what_changes": "the central atom M", "here": "Ga"}], "method": {"slab": "The slab was cut from the bulk crystal, with 7 atomic layers and an H-capped back. The lowest 2 layers and their H are held. The best arrangements from annealing with the learned potential PET-MAD-S were at most 0.01 eV lower in DFT. The cell has r²SCAN+rVV10's own lattice constants. For this record DFT relaxed all but the 32 held atoms of the slab's 84 (Ge₅₆H₂₄O₄), in a periodic cell of 11.31 by 11.31 Å at 90° (1.28 nm²) that is 27.5 Å high.", "dft": "Plane-wave PAW DFT in our DFT code, with a cutoff of 540 eV (around which the plane waves fade out), a 2×2 mesh of k-points shifted from Γ by 0.5 and 0.5 of a step, Gaussian smearing of 0.01 eV and a dipole correction. Each gas is one molecule in a box, at the same cutoff. Structures were converged on r²SCAN+rVV10's own forces, to 0.03 eV/Å unless a doubt says otherwise, by our optimiser, in which a learned potential only chooses the next point. Each energy is then a single point with a search for lower electronic states, magnetic ones included. The values in HSE06-D3(BJ), rev-vdW-DF2, RPBE and ωB97M-V are such single points on r²SCAN+rVV10's structures, and not those methods' own minima or saddles. RPBE has no dispersion term, so can put a state that dispersion binds, as it does a large adsorbed molecule, far too high.", "search": "Paths were searched with the potential PET-MAD (PET-MAD-S 1.6, learned from r²SCAN without spin), with D3(BJ) added. From 6 choices of reacting atoms it relaxed 224 poses with the bonds half made, tried to climb from 32 of them to saddles, and drove the bonds from 20 other starts, and found 51 paths, repeats included. The choices were of these sorts: at an OH bonded to one Ge, with that group's own hydrogen; at an OH bonded to one Ge, with that group's own hydrogen, from a start that also touches an OH bonded to one Ge. A second learned potential made 174 further searches for saddles and relaxed 200 poses of the adsorbed gas. 9 of the lowest paths were then tried in DFT. The record gives one that runs downhill from the gas if there is one, and otherwise the lowest, preferring those without side reactions. Each saddle has a negative curvature in DFT, and was followed down on both sides. A lower path, or another reaction altogether, may exist. Any barrier between the gas and the path's start wasn't searched for in DFT.", "clusters": "A value “on a cluster” is the slab's in ωB97M-V, plus the named method's less ωB97M-V's on C3H17GaGe2O2, which is cut from each structure around the reacting atoms, with H on its 6 cut bonds. A gas is its own cluster. Those runs are our DFT code's, all-electron and scalar-relativistic, with the functionals in x2c-TZVPPall with added diffuse functions, and with no counterpoise correction. CCSD(T) is on restricted Hartree–Fock orbitals, with a frozen core and frozen natural orbitals, in x2c-TZVPPall, and MP2 adds the step to x2c-QZVPPall with diffuse functions, without extrapolating. Whatever the cluster leaves out, such as most of a molecule's binding by dispersion, stays the hybrid's. As a test of the cut, the change from r²SCAN+rVV10 to ωB97M-V in the barrier differs by 0.00 eV between cluster and slab, or 0% of that value.", "zero_point_terms": "They are harmonic, from the vibrations of 16 atoms at and around the reacting bonds, with all the others held. Each is for r²SCAN+rVV10's own states, and needn't suit a method whose value is between others.", "warnings": "The optimiser's points go through the program's interface for dynamics, which can warn of a trajectory's energy whenever the search jumps to an unrelated structure. A real change of electronic state at a given structure shows against its single point, and is then listed as a doubt."}, "known_errors": ["This sort of step missed our check against measurements. Against 4 measured apparent activation energies, of silanes with silica's OH and of water with Al–CH₃, with zero-point terms added, r²SCAN+rVV10 was off by 0.27 eV on average (31% of their mean size), and too low in 2. On the same structures the error was 0.26 eV (30%) in HSE06-D3(BJ), 0.28 eV (33%) in rev-vdW-DF2, 0.48 eV (56%) in RPBE. Of 5 differences over 0.3 eV between those cases, r²SCAN+rVV10 had the right sign in 3, and was off by 0.45 eV (55%) on average. One reference was measured in supercritical CO₂, and one is our slope through two measured rates. No barrier of a metal precursor, or on a nitride, was checked. As a rough test of energies, one molecule's ligand exchanges in r²SCAN+rVV10 released this share of a whole cycle's measured heat, which includes the film's condensation: 72% for Al₂O₃.", "In 97 random steps of this kind, searched with one potential, a second search with twice the tries found a path more than 0.1 eV lower, or one with no barrier, in 16, where barriers averaged 0.9 eV. Three slower ones hadn't ended, and neither search can find a mechanism that wasn't among its routes.", "On our structures, mostly of non-metals, VASP's single points repeated 133 of r²SCAN+rVV10's barriers to 0.008 eV on average (1% of their mean size), and 159 reaction energies to 0.012 eV (1%). A finer k-mesh moved such values by under 0.01 eV on average (under 1%), and by 0.17 eV at most.", "Energies are electronic ones, extrapolated to no smearing, with no zero-point, thermal or entropy terms and no spin–orbit coupling. They hold for this slab and coverage, and the slab's size wasn't varied for this case."], "reacting_bonds": {"site_and_mechanism": "at an OH bonded to one Ge, with that group's own hydrogen", "bonds_to_form": ["H82–C90", "Ga85–O81"], "bonds_to_break": ["O81–H82", "Ga85–C90"]}, "outcome": "One saddle was found on the path.", "values": [{"quantity": "barrier", "definition": "The energy of the saddle less that of the adsorbed complex. The path itself starts 0.19 eV above the latter, and no barrier between those two was calculated.", "eV": {"r²SCAN+rVV10": 0.99, "CCSD(T) on a cluster": 1.22, "HSE06-D3(BJ)": 1.01, "rev-vdW-DF2": 0.91, "RPBE": 0.85, "ωB97M-V": 1.21}, "agreement": "The slab's 4 methods with dispersion span 0.30 eV, or 30% of r²SCAN+rVV10's value.", "zero_point_term_to_add_eV": {"r²SCAN+rVV10": -0.1}}, {"quantity": "saddle's energy from the gas", "definition": "The energy of the saddle less that of the reactants apart. It's negative where the saddle lies below the gas's level.", "eV": {"r²SCAN+rVV10": -0.07, "CCSD(T) on a cluster": 0.11, "HSE06-D3(BJ)": -0.04, "rev-vdW-DF2": 0.02, "RPBE": 0.96, "ωB97M-V": 0.12}, "agreement": "The slab's 4 methods with dispersion disagree on the sign, and span 0.19 eV. RPBE, without dispersion, has the opposite sign to r²SCAN+rVV10. CCSD(T) on a cluster has the opposite sign to r²SCAN+rVV10.", "zero_point_term_to_add_eV": {"r²SCAN+rVV10": -0.05}}, {"quantity": "reverse barrier", "definition": "The energy of the saddle less that of the path's end.", "eV": {"r²SCAN+rVV10": 1.48, "CCSD(T) on a cluster": 1.66, "HSE06-D3(BJ)": 1.48, "rev-vdW-DF2": 1.48, "RPBE": 1.57, "ωB97M-V": 1.61}, "agreement": "The slab's 4 methods with dispersion span 0.13 eV, or 9% of r²SCAN+rVV10's value.", "zero_point_term_to_add_eV": {"r²SCAN+rVV10": -0.12}}, {"quantity": "largest rise", "definition": "Each method's own largest rise from one state to a later one, between the reactants and the products, among the states that it calculated. In r²SCAN+rVV10 it's from the adsorbed complex to the saddle.", "eV": {"r²SCAN+rVV10": 0.99, "CCSD(T) on a cluster": 1.22, "HSE06-D3(BJ)": 1.01, "rev-vdW-DF2": 0.91, "RPBE": 0.96, "ωB97M-V": 1.21}, "agreement": "The slab's 4 methods with dispersion span 0.30 eV, or 30% of r²SCAN+rVV10's value.", "zero_point_term_to_add_eV": {"r²SCAN+rVV10": -0.1}}, {"quantity": "adsorption energy", "definition": "The energy of the adsorbed complex less that of the reactants apart. It's negative where the gas binds, before it reacts. Only places near the reacting sites were searched.", "eV": {"r²SCAN+rVV10": -1.07, "CCSD(T) on a cluster": -1.1, "HSE06-D3(BJ)": -1.05, "rev-vdW-DF2": -0.89, "RPBE": 0.11, "ωB97M-V": -1.09}, "agreement": "The slab's 4 methods with dispersion agree on the sign, and span 0.20 eV, or 19% of r²SCAN+rVV10's value. RPBE, without dispersion, has the opposite sign to r²SCAN+rVV10.", "zero_point_term_to_add_eV": {"r²SCAN+rVV10": 0.05}}, {"quantity": "reaction energy", "definition": "The energy of the products apart less that of the reactants apart. It's negative where the step releases energy. The surface after was relaxed from this path's end, and may not be in its lowest form.", "eV": {"r²SCAN+rVV10": -1.35, "CCSD(T) on a cluster": -1.35, "HSE06-D3(BJ)": -1.33, "rev-vdW-DF2": -1.29, "RPBE": -0.7, "ωB97M-V": -1.29}, "agreement": "The slab's 4 methods with dispersion agree on the sign, and span 0.06 eV, or 4% of r²SCAN+rVV10's value. RPBE, without dispersion, has the same sign as r²SCAN+rVV10.", "zero_point_term_to_add_eV": {"r²SCAN+rVV10": 0.03}}, {"quantity": "reaction energy to the lowest product found", "definition": "The same equation's energy, to the lowest product of a separate search over sites and conformers, which a learned potential proposed and DFT relaxed. No path to that product was calculated. This case's series take this value. Its route or site, before it relaxed: at an OH bonded to one Ge, with that group's own hydrogen. In it O81 is bonded to Ge55 and Ga85; Ga85 is bonded to O81, C86, C94 and O75.", "eV": {"r²SCAN+rVV10": -1.64, "HSE06-D3(BJ)": -1.58, "rev-vdW-DF2": -1.51, "RPBE": -0.99, "ωB97M-V": -1.56}, "agreement": "The slab's 4 methods with dispersion agree on the sign, and span 0.13 eV, or 8% of r²SCAN+rVV10's value. RPBE, without dispersion, has the same sign as r²SCAN+rVV10."}, {"quantity": "reaction energy before anything leaves", "definition": "The energy of the path's end less that of the reactants apart.", "eV": {"r²SCAN+rVV10": -1.55, "CCSD(T) on a cluster": -1.55, "HSE06-D3(BJ)": -1.52, "rev-vdW-DF2": -1.45, "RPBE": -0.61, "ωB97M-V": -1.49}, "agreement": "The slab's 4 methods with dispersion agree on the sign, and span 0.10 eV, or 6% of r²SCAN+rVV10's value. RPBE, without dispersion, has the same sign as r²SCAN+rVV10.", "zero_point_term_to_add_eV": {"r²SCAN+rVV10": 0.07}}, {"quantity": "desorption energy of what leaves", "definition": "The energy of the products apart less that of the path's end. It includes the surface's relaxation afterwards, and no barrier to it was searched for.", "eV": {"r²SCAN+rVV10": 0.2, "CCSD(T) on a cluster": 0.2, "HSE06-D3(BJ)": 0.19, "rev-vdW-DF2": 0.16, "RPBE": -0.09, "ωB97M-V": 0.2}, "agreement": "The slab's 4 methods with dispersion agree on the sign, and span 0.04 eV, or 20% of r²SCAN+rVV10's value. RPBE, without dispersion, has the opposite sign to r²SCAN+rVV10.", "zero_point_term_to_add_eV": {"r²SCAN+rVV10": -0.04}}], "rate_constants": {"about": "log₁₀ of rates in s⁻¹ over one saddle at one site, by harmonic transition-state theory. Each takes its method's energies, and r²SCAN+rVV10's quantum vibrations of the atoms that the zero-point terms cover, with those under 50 cm⁻¹ raised to that. The spread is that of the methods with dispersion. It isn't the whole error, since tunnelling, other paths, anharmonic motion and the other atoms' entropy are left out. None is given where a barrier is too low for the theory, or from a molecule that the method binds by under 3kT. They haven't been checked against measurements, and aren't rates of growth or etching.", "tables": [{"of": "From the gas over the saddle. It's for a free site and an ideal gas at 1 Torr, and holds while adsorbed molecules mostly desorb again. None is given where they would mostly fill the site.", "rates": [{"celsius": 100, "log10_per_second": {"r²SCAN+rVV10": null, "CCSD(T) on a cluster": null, "HSE06-D3(BJ)": null, "rev-vdW-DF2": -0.2, "RPBE": -12.8, "ωB97M-V": null}}, {"celsius": 200, "log10_per_second": {"r²SCAN+rVV10": 0.8, "CCSD(T) on a cluster": -1.2, "HSE06-D3(BJ)": 0.5, "rev-vdW-DF2": -0.2, "RPBE": -10.2, "ωB97M-V": -1.2}, "spread_in_decades": 2.0}, {"celsius": 300, "log10_per_second": {"r²SCAN+rVV10": 0.7, "CCSD(T) on a cluster": -1.0, "HSE06-D3(BJ)": 0.4, "rev-vdW-DF2": -0.2, "RPBE": -8.4, "ωB97M-V": -1.0}, "spread_in_decades": 1.7}, {"celsius": 400, "log10_per_second": {"r²SCAN+rVV10": 0.6, "CCSD(T) on a cluster": -0.8, "HSE06-D3(BJ)": 0.3, "rev-vdW-DF2": -0.1, "RPBE": -7.2, "ωB97M-V": -0.9}, "spread_in_decades": 1.5}]}, {"of": "From the adsorbed complex over the saddle. The molecule can desorb instead, so this doesn't rank gases by how readily they react.", "rates": [{"celsius": 100, "log10_per_second": {"r²SCAN+rVV10": 0.7, "CCSD(T) on a cluster": -2.3, "HSE06-D3(BJ)": 0.4, "rev-vdW-DF2": 1.8, "RPBE": null, "ωB97M-V": -2.2}, "spread_in_decades": 4.1}, {"celsius": 200, "log10_per_second": {"r²SCAN+rVV10": 3.2, "CCSD(T) on a cluster": 0.9, "HSE06-D3(BJ)": 3.0, "rev-vdW-DF2": 4.1, "RPBE": null, "ωB97M-V": 1.0}, "spread_in_decades": 3.2}, {"celsius": 300, "log10_per_second": {"r²SCAN+rVV10": 4.9, "CCSD(T) on a cluster": 3.0, "HSE06-D3(BJ)": 4.7, "rev-vdW-DF2": 5.7, "RPBE": null, "ωB97M-V": 3.1}, "spread_in_decades": 2.7}, {"celsius": 400, "log10_per_second": {"r²SCAN+rVV10": 6.1, "CCSD(T) on a cluster": 4.4, "HSE06-D3(BJ)": 5.9, "rev-vdW-DF2": 6.7, "RPBE": null, "ωB97M-V": 4.5}, "spread_in_decades": 2.3}]}, {"of": "Backwards from the path's end over the saddle. The molecule can desorb instead, so this doesn't rank gases by how readily they react.", "rates": [{"celsius": 100, "log10_per_second": {"r²SCAN+rVV10": -6.9, "CCSD(T) on a cluster": -9.4, "HSE06-D3(BJ)": -6.9, "rev-vdW-DF2": -6.8, "RPBE": null, "ωB97M-V": -8.6}, "spread_in_decades": 2.6}, {"celsius": 200, "log10_per_second": {"r²SCAN+rVV10": -3.1, "CCSD(T) on a cluster": -5.0, "HSE06-D3(BJ)": -3.1, "rev-vdW-DF2": null, "RPBE": null, "ωB97M-V": -4.4}}, {"celsius": 300, "log10_per_second": {"r²SCAN+rVV10": -0.6, "CCSD(T) on a cluster": -2.2, "HSE06-D3(BJ)": -0.6, "rev-vdW-DF2": null, "RPBE": null, "ωB97M-V": -1.7}}]}]}, "states": {"about": "All of these are r²SCAN+rVV10's, unless a key names another method. An atom's number is its place in the cell, and a bonded neighbour is any atom within about 1.3 times the sum of the covalent radii, which at a saddle can be a mere contact. Energies count from the surface before the step, with any arriving gas far away. An imaginary wavenumber is from DFT's curvature along a direction that the optimiser's model gave, so its size is a lower limit. Stiff vibrations are the harmonic ones above 1300 cm⁻¹, of the atoms around the reacting bonds alone. Bader's charges are left out where their basins were doubtful, and on a slab with covalent bonds between like atoms, where their signs can mislead. Löwdin's are on another scale, and are too positive by the electrons that their orbitals miss, as their mean shows. A slab's gap and edges are those of the whole thin slab at its k-points, surface states and underside included, so they aren't the material's own. Those points omit Γ, so they can overstate even the slab's gap, and serve only to compare states. Where a molecule has no bound empty level, its LUMO is a state of its box. The dipole is the whole cell's, and is positive where its positive end is on top.", "in_order": [{"state": "the surface before the step", "is": "a minimum", "lengths_Å": {"O81–H82": 0.96}, "stiff_vibrations_per_cm": [3786], "bonded_neighbours_Å": {"O81": "H82 0.96, Ge55 1.80", "H82": "O81 0.96"}, "loewdin_charges_e": {"O81": -0.72, "H82": 0.42, "mean of all atoms": 0.03}, "gap_eV": {"r²SCAN+rVV10": 1.4, "HSE06-D3(BJ)": 1.8}, "band_edges_from_the_vacuum_eV": {"r²SCAN+rVV10": {"highest_filled": -5.07, "lowest_empty": -3.67}, "HSE06-D3(BJ)": {"highest_filled": -5.31, "lowest_empty": -3.5}}, "dipole_e_Å": -0.13}, {"state": "the arriving gas", "is": "a molecule of GaC₃H₉", "lengths_Å": {"Ga85–C90": 1.96}, "bonded_neighbours_Å": {"Ga85": "C86 1.96, C94 1.96, C90 1.96", "C90": "H92 1.09, H93 1.09, H91 1.09, Ga85 1.96"}, "loewdin_charges_e": {"Ga85": 0.96, "C90": -0.8, "mean of all atoms": 0.03}, "homo_lumo_gap_eV": {"r²SCAN+rVV10": 5.44, "HSE06-D3(BJ)": 6.18}}, {"state": "the adsorbed complex", "is": "a minimum off the path, the lowest that was found with the gas whole, which may lie at another site", "energy_eV": -1.07, "lengths_Å": {"Ga85–C90": 1.99, "Ga85–O73": 2.1, "Ga85–Ge49": 3.54}, "bonded_neighbours_Å": {"Ge49": "O73 1.84, Ge41 2.43, Ge42 2.46, Ge52 2.51", "O73": "H74 0.98, Ge49 1.84, Ga85 2.10", "Ga85": "C94 1.97, C90 1.99, C86 1.99, O73 2.10", "C90": "H91 1.09, H93 1.09, H92 1.10, Ga85 1.99"}, "loewdin_charges_e": {"Ge49": 0.47, "O73": -0.65, "Ga85": 0.84, "C90": -0.78, "mean of all atoms": 0.03}, "gap_eV": {"r²SCAN+rVV10": 1.41, "HSE06-D3(BJ)": 1.81}, "dipole_e_Å": -0.37, "other_bonds_since_the_reactants": "O73–Ga85 formed"}, {"state": "the path's start", "is": "a minimum", "energy_eV": -0.88, "lengths_Å": {"H82–C90": 2.81, "Ga85–O81": 2.13, "O81–H82": 0.96, "Ga85–C90": 1.97}}, {"state": "the saddle", "is": "a saddle", "energy_eV": -0.07, "lengths_Å": {"H82–C90": 1.45, "Ga85–O81": 2.04, "O81–H82": 1.2, "Ga85–C90": 2.18}, "angles_deg": {"O81–H82–C90": 162, "Ga85–C90–H82": 58, "H82–O81–Ga85": 64, "C90–Ga85–O81": 76}, "imaginary_wavenumber_per_cm": 1216, "bonded_neighbours_Å": {"O81": "H82 1.20, Ge55 1.80, Ga85 2.04", "H82": "O81 1.20, Ga85 1.86", "Ga85": "H82 1.86, C86 1.95, C94 1.95, C90 2.18, O81 2.04", "C90": "H93 1.09, H92 1.09, H91 1.10, Ga85 2.18"}, "loewdin_charges_e": {"O81": -0.72, "H82": 0.34, "Ga85": 0.94, "C90": -0.8, "mean of all atoms": 0.03}, "gap_eV": {"r²SCAN+rVV10": 1.39, "HSE06-D3(BJ)": 1.79}, "dipole_e_Å": -0.05}, {"state": "the path's end", "is": "a minimum", "energy_eV": -1.55, "lengths_Å": {"H82–C90": 1.09, "Ga85–O81": 1.82, "O81–H82": 2.69, "Ga85–C90": 3.15}, "bonded_neighbours_Å": {"O81": "Ge55 1.78, Ga85 1.82", "H82": "C90 1.09", "Ga85": "O81 1.82, C86 1.94, C94 1.94", "C90": "H92 1.09, H93 1.09, H82 1.09, H91 1.09"}, "loewdin_charges_e": {"O81": -0.74, "H82": 0.2, "Ga85": 0.98, "C90": -0.65, "mean of all atoms": 0.03}, "gap_eV": {"r²SCAN+rVV10": 1.38, "HSE06-D3(BJ)": 1.78}, "dipole_e_Å": 0.04}, {"state": "the surface after the step", "is": "a minimum", "lengths_Å": {"Ga85–O81": 1.82}, "bonded_neighbours_Å": {"O81": "Ge55 1.78, Ga85 1.82", "Ga85": "O81 1.82, C86 1.94, C94 1.94"}, "loewdin_charges_e": {"O81": -0.74, "Ga85": 0.99, "mean of all atoms": 0.03}, "gap_eV": {"r²SCAN+rVV10": 1.38, "HSE06-D3(BJ)": 1.78}, "band_edges_from_the_vacuum_eV": {"r²SCAN+rVV10": {"highest_filled": -4.85, "lowest_empty": -3.47}, "HSE06-D3(BJ)": {"highest_filled": -5.08, "lowest_empty": -3.3}}, "dipole_e_Å": 0.01}, {"state": "the leaving gas", "is": "a molecule of CH₄", "lengths_Å": {"H82–C90": 1.09}, "bonded_neighbours_Å": {"H82": "C90 1.09", "C90": "H93 1.09, H82 1.09, H91 1.09, H92 1.09"}, "loewdin_charges_e": {"H82": 0.21, "C90": -0.65, "mean of all atoms": 0.04}, "homo_lumo_gap_eV": {"r²SCAN+rVV10": 9.74, "HSE06-D3(BJ)": 10.18}}]}, "structures": {"about": "Positions in Å of the reacting groups and the atoms that hold them, with the vacuum along +z. The slab is periodic in its plane, so two bonded atoms may be printed a cell apart. The minima and saddles are r²SCAN+rVV10's.", "the path's start": "Ge55 0.62 -0.60 15.22; O81 0.45 -0.19 17.02; H82 0.75 -0.92 17.57; Ga85 -0.97 0.93 18.14; C86 -2.60 0.31 17.22; H87 -2.55 0.52 16.14; H88 -3.49 0.82 17.60; H89 -2.74 -0.76 17.35; C90 -0.50 0.12 19.87; H91 -1.11 0.54 20.68; H92 0.55 0.29 20.14; H93 -0.69 -0.96 19.87; C94 -0.24 2.74 17.73; H95 0.64 2.94 18.35; H96 0.02 2.83 16.67; H97 -0.96 3.53 17.95", "the saddle": "Ge55 0.62 -0.52 15.26; O81 0.52 0.14 16.93; H82 0.33 -0.51 17.93; Ga85 -1.02 0.76 18.12; C86 -2.73 0.19 17.37; H87 -2.74 0.41 16.30; H88 -3.56 0.73 17.82; H89 -2.88 -0.88 17.49; C90 -0.20 -0.95 19.20; H91 -0.79 -0.58 20.05; H92 0.81 -1.08 19.61; H93 -0.62 -1.92 18.94; C94 -0.42 2.47 18.83; H95 0.57 2.38 19.30; H96 -0.34 3.19 18.01; H97 -1.11 2.87 19.57", "the path's end": "Ge55 0.61 -0.47 15.28; O81 0.52 0.28 16.89; H82 0.49 -1.79 18.61; Ga85 -0.87 0.62 18.02; C86 -2.63 0.07 17.42; H87 -2.77 0.32 16.37; H88 -3.41 0.57 17.99; H89 -2.76 -1.01 17.52; C90 -0.32 -2.26 19.18; H91 -0.81 -1.52 19.82; H92 0.11 -3.03 19.81; H93 -1.05 -2.70 18.50; C94 -0.18 1.63 19.52; H95 0.72 1.14 19.91; H96 0.11 2.62 19.18; H97 -0.91 1.74 20.32"}, "run_times": ["search for the step's paths with the learned potential PET-MAD and D3(BJ) (97 atoms): 3,600 s on 16 vCPUs (AMD EPYC).", "first guesses at the step's saddles with the learned potential PET-MAD and D3(BJ) (97 atoms): 525 s on 16 vCPUs (AMD EPYC).", "searches for saddles and their ends with a learned potential, and not DFT, 3 runs (97 atoms): 33 to 124 s each on one shared H100.", "turning groups about their bonds, with no energies: 3 s on 4 vCPUs (AMD EPYC).", "relaxations with a learned potential, and not DFT, 2 runs (92 to 97 atoms): 31 to 35 s each on one shared H100.", "checks of the proposed structures with the learned potential PET-MAD and D3(BJ), 2 runs (97 atoms): 40 to 148 s each on 8 vCPUs (AMD EPYC).", "r²SCAN+rVV10 relaxation in our DFT code, with the learned potential PET-MAD choosing the steps, 10 runs (84 to 97 atoms): 64 to 492 s each on 16 vCPUs (AMD EPYC, Intel Xeon).", "r²SCAN+rVV10 single point in our DFT code, with a search for lower electronic states, 13 runs (84 to 97 atoms): 147 to 605 s each on 16 vCPUs (AMD EPYC, Intel Xeon).", "r²SCAN+rVV10 relaxation of a molecule in our DFT code, with the learned potential PET-MAD choosing the steps, 3 runs (5 to 13 atoms): 16 to 59 s each on 8 vCPUs (AMD EPYC, Intel Xeon).", "r²SCAN+rVV10 single point of a molecule in our DFT code, with a search for lower electronic states, 3 runs (5 to 13 atoms): 24 to 37 s each on 8 vCPUs (AMD EPYC, Intel Xeon).", "r²SCAN+rVV10 search for saddles and their ends in our DFT code, with the learned potential PET-MAD choosing the steps (97 atoms): 3,199 s on 16 vCPUs (AMD EPYC).", "search for the lowest product with the learned potential PET-MAD and D3(BJ) (97 atoms): 349 s on 16 vCPUs (AMD EPYC).", "rev-vdW-DF2 single point in our DFT code, with a search for lower electronic states, 2 runs (84 to 92 atoms): 155 to 202 s each on 16 vCPUs (AMD EPYC, Intel Xeon).", "RPBE single point in our DFT code, with a search for lower electronic states, 2 runs (84 to 92 atoms): 106 to 168 s each on 16 vCPUs (AMD EPYC).", "HSE06-D3(BJ) single point in our DFT code, with a search for lower electronic states (92 atoms): 1,034 s on 16 vCPUs (AMD EPYC).", "ωB97M-V single point in our DFT code, with a search for lower electronic states (92 atoms): 2,140 s on 16 vCPUs (AMD EPYC).", "rev-vdW-DF2 single point of a molecule in our DFT code, with a search for lower electronic states, 2 runs (5 to 13 atoms): 19 to 20 s each on 8 vCPUs (AMD EPYC).", "RPBE single point of a molecule in our DFT code, with a search for lower electronic states, 2 runs (5 to 13 atoms): 10 to 11 s each on 8 vCPUs (AMD EPYC).", "HSE06-D3(BJ) single point of a molecule in our DFT code, with a search for lower electronic states, 2 runs (5 to 13 atoms): 17 to 38 s each on 8 vCPUs (AMD EPYC).", "ωB97M-V single point of a molecule in our DFT code, with a search for lower electronic states, 2 runs (5 to 13 atoms): 50 to 98 s each on 8 vCPUs (AMD EPYC).", "HSE06-D3(BJ) single point in our DFT code, with a search for lower electronic states (84 atoms): 28 s on one H200.", "ωB97M-V single point in our DFT code, with a search for lower electronic states (84 atoms): 53 s on one H200.", "rev-vdW-DF2 single points on 4 structures in our DFT code, with a search for lower electronic states (97 atoms): 541 s on 16 vCPUs (AMD EPYC).", "RPBE single points on 4 structures in our DFT code, with a search for lower electronic states (97 atoms): 462 s on 16 vCPUs (AMD EPYC).", "HSE06-D3(BJ) single points on 4 structures in our DFT code, with a search for lower electronic states (97 atoms): 115 s on one H100.", "ωB97M-V single points on 4 structures in our DFT code, with a search for lower electronic states (97 atoms): 344 s on one H100.", "r²SCAN+rVV10 force constants by finite differences in our DFT code, 5 runs (84 to 97 atoms): 394 to 3,723 s each on 16 vCPUs (AMD EPYC, Intel Xeon).", "r²SCAN+rVV10 force constants by finite differences in our DFT code, 2 runs (5 to 13 atoms): 90 to 386 s each on 8 vCPUs (AMD EPYC).", "single points of a molecule or a capped cluster in HSE06-D3(BJ), ωB97M-V, r²SCAN+rVV10, in a triple-zeta basis, in our DFT code, 7 runs (5 to 25 atoms): 6 to 66 s each on 8 vCPUs (AMD EPYC, Intel Xeon).", "CCSD(T) of a molecule or a capped cluster in a triple-zeta basis, with MP2 in a quadruple-zeta one, in our DFT code, 3 runs (5 to 13 atoms): 5 to 95 s each on 8 vCPUs (AMD EPYC, Intel Xeon).", "CCSD(T) of a molecule or a capped cluster in a triple-zeta basis, with MP2 in a quadruple-zeta one, in our DFT code, 3 runs (25 atoms): 71 to 149 s each on 32 vCPUs (AMD EPYC, Intel Xeon).", "CCSD(T) of a molecule or a capped cluster in a triple-zeta basis, with MP2 in a quadruple-zeta one, in our DFT code (20 atoms): 79 s on 16 vCPUs (AMD EPYC)."]}